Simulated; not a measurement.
{"material": "amorphous Ge₃₅Sb₇Se₅₈", "family": "selector and phase-change alloys", "design": {"base": "Se", "second": "Ge", "second_percent": 35, "third": "Sb", "third_percent": 7, "fourth": null, "fourth_percent": 0}, "nominal_atomic_percent": {"Ge": 35.0, "Sb": 7.0, "Se": 58.0}, "method": "One cell of this glass, which learned potentials quenched from the melt and DFT then relaxed. One cell's values scatter about the glass's. The melts were cooled under a load, which was chosen to bring six trial glasses near their measured densities. So fast a quench leaves more disorder than a real glass has, and the composition may really crystallise or unmix. VASP then calculated the cells in r²SCAN+rVV10 at one k-point, without spin. A cell counts as relaxed if no force is over 0.15 eV/Å. A learned potential proposes how the ions follow a strain or a field, and directions in which it slides are pinned. That can leave one cell's modulus a fifth too high. The moduli are Voigt's averages, an upper bound. Neighbours are counted within 0.4 Å of the sum of their covalent radii but not across four-membered rings, and their means are over the atoms. The mean bond length averages each kind of bond's median. The formation energy is from the elements' crystals and molecules, whose runs had their own cutoff and k-meshes, with no correction. The electrons' responses are plain r²SCAN's. The spectrum is of independent electrons on a finer mesh, with the empty bands raised by HSE06's shift. Tauc's line is fitted where α is 100,000 to 400,000 per cm. The index is at 1550 nm, from that spectrum alone. The index leaves out the defects' absorption, below the Tauc gap or under 0.25 eV in r²SCAN. A nearly gapless cell's index can be a fifth from the others'.", "check_against_measurements": {"summary": "Against measurements on chalcogenide films and glasses, this method's mean error, and its root-mean-square error in a change, were: density 3% low and 4% (32 cases, and 1 with no value); Young's modulus 14% low and 20% (32 cases); index 7% high and 11% (18 cases); dielectric constant κ 4% high and 24% (8 cases, and 2 with no value); Tauc gap 22% low and 29% (27 cases). Over amorphous materials of all sorts, they were 1% high and 2% for 50 bond lengths, and 1% high and 13% for 53 coordination numbers. Between like materials the Tauc gap did no better than predicting no change. There were too few cases to judge dielectric constant κ. No formation energy or thermal conductivity was compared.", "properties": {"density": {"bar": "met", "least_change_taken_as_resolved": "10%"}, "Young's modulus": {"bar": "missed, with an error in a change of 20%, against a bar of 13% and 44% for predicting no change", "least_change_taken_as_resolved": "22%"}, "refractive index": {"bar": "missed, with an error in a change of 11%, against a bar of 3.5% and 22% for predicting no change", "least_change_taken_as_resolved": "13%"}, "mean bond length": {"bar": "missed, with an error in a change of 2.7% among films, against a bar of 2% and 22% for predicting no change", "least_change_taken_as_resolved": "4%"}, "mean coordination number": {"bar": "missed, with an error in a change of 13% (15% among films), against a bar of 10% and 69% for predicting no change", "least_change_taken_as_resolved": "17%"}}, "failed": {"Tauc gap, between like materials": "an error in a change of 29%, against a bar of 9% and 24% for predicting no change"}}, "atoms_in_the_cell": {"Ge": 35, "Sb": 8, "Se": 58}, "density_g_per_cm3": 4.779, "youngs_modulus_gpa": 21.452, "mean_coordination": 2.713, "mean_bond_length_angstrom": 2.527, "formation_energy_ev_per_atom": -0.163, "bulk_modulus_gpa": 17.498, "shear_modulus_gpa": 8.278, "failures": [], "structure_from_the_learned_potential": {"cubic_cell_side_angstrom": 14.113, "positions_angstrom": {"Ge": [[8.624, 2.074, 12.89], [10.099, 9.32, 10.889], [12.129, 6.591, 5.855], [3.499, 0.4, 11.916], [12.689, 9.162, 8.293], [11.628, 7.694, 2.255], [9.4, 12.232, 4.777], [12.006, 3.09, 12.98], [3.595, 1.494, 9.174], [6.712, 0.1, 9.57], [6.468, 4.953, 7.802], [1.3, 1.713, 4.33], [12.653, 3.817, 3.335], [13.865, 8.823, 4.664], [8.725, 3.381, 9.667], [4.113, 12.522, 4.213], [13.941, 5.045, 1.46], [3.937, 3.349, 5.747], [6.526, 10.317, 3.096], [12.55, 13.71, 4.234], [4.153, 11.655, 9.809], [5.593, 7.222, 0.896], [5.651, 9.378, 6.781], [2.608, 13.245, 6.495], [10.493, 0.126, 7.159], [14.11, 1.901, 10.455], [9.438, 7.055, 8.538], [9.377, 1.432, 3.703], [2.258, 0.161, 1.246], [1.486, 8.261, 7.342], [5.384, 6.299, 4.535], [2.38, 9.799, 10.118], [13.491, 10.882, 1.653], [10.83, 1.143, 10.099], [1.459, 4.176, 13.049]], "Sb": [[8.841, 9.194, 0.609], [5.535, 12.615, 0.796], [13.855, 11.883, 12.439], [8.877, 4.406, 1.199], [9.087, 4.216, 5.658], [8.347, 11.3, 8.159], [4.693, 6.267, 11.674], [3.2, 9.724, 13.962]], "Se": [[10.452, 6.535, 3.961], [4.279, 1.115, 6.646], [11.401, 12.089, 6.1], [2.868, 4.506, 11.159], [6.563, 8.677, 13.367], [0.302, 10.366, 7.096], [3.428, 7.874, 1.643], [10.852, 2.808, 1.915], [9.97, 10.617, 12.88], [0.456, 0.33, 6.077], [4.57, 9.904, 4.629], [4.472, 0.858, 0.126], [3.618, 8.443, 8.377], [7.024, 7.099, 2.762], [5.683, 11.743, 7.782], [5.482, 12.931, 11.393], [5.443, 5.127, 13.901], [11.349, 10.062, 2.434], [7.949, 9.257, 9.824], [1.417, 2.625, 8.757], [6.993, 2.117, 11.109], [10.469, 0.653, 12.616], [14.024, 7.27, 8.884], [11.341, 1.637, 5.302], [1.781, 7.507, 5.186], [10.496, 7.107, 0.241], [13.538, 5.48, 13.166], [2.152, 4.414, 1.17], [3.237, 11.874, 1.891], [7.521, 2.792, 7.411], [13.824, 1.699, 2.597], [2.455, 13.306, 9.091], [7.348, 5.508, 9.906], [1.696, 3.908, 5.138], [0.662, 10.999, 3.597], [8.21, 13.82, 6.096], [0.406, 9.618, 13.925], [7.571, 2.1, 0.882], [8.401, 10.088, 4.698], [10.874, 7.129, 10.665], [13.034, 13.932, 10.133], [2.621, 8.057, 11.961], [4.13, 4.822, 7.667], [8.805, 12.972, 10.066], [11.701, 10.739, 9.773], [13.985, 7.397, 2.225], [0.735, 1.877, 12.77], [12.268, 3.423, 10.468], [10.834, 4.853, 7.408], [10.048, 13.295, 2.743], [2.302, 12.363, 12.518], [6.385, 13.104, 3.213], [7.446, 6.411, 6.15], [9.54, 4.307, 12.715], [3.321, 1.058, 3.319], [13.078, 12.956, 0.585], [10.934, 8.603, 6.827], [5.58, 3.842, 4.121]]}}, "structure_relaxed_by_dft": {"cubic_cell_side_angstrom": 14.117, "positions_angstrom": {"Ge": [[8.646, 2.06, 12.875], [10.205, 9.226, 10.893], [12.187, 6.58, 5.768], [3.462, 0.2, 11.924], [12.699, 9.236, 8.269], [11.617, 7.62, 2.27], [9.452, 12.16, 4.759], [12.028, 3.183, 12.922], [3.622, 1.43, 9.201], [6.774, 0.06, 9.559], [5.993, 4.484, 7.802], [1.115, 1.737, 4.258], [12.634, 3.754, 3.184], [13.878, 9.007, 4.611], [8.662, 3.581, 9.818], [4.647, 12.744, 4.408], [13.989, 5.025, 1.317], [3.523, 3.757, 5.75], [6.695, 10.033, 3.148], [12.523, 13.647, 4.223], [4.317, 11.593, 9.806], [5.378, 7.436, 1.213], [5.684, 9.267, 6.797], [2.686, 13.549, 6.295], [10.361, 0.324, 7.13], [14.116, 1.929, 10.407], [9.586, 6.911, 8.59], [9.306, 1.348, 3.579], [2.292, 14.028, 1.364], [1.53, 8.371, 7.352], [5.351, 6.562, 4.913], [2.414, 9.913, 10.349], [13.246, 10.735, 1.463], [10.821, 1.243, 10.036], [1.666, 4.153, 12.976]], "Sb": [[8.623, 8.087, 13.76], [5.828, 12.94, 0.889], [13.964, 11.739, 12.342], [8.948, 4.514, 1.139], [9.039, 4.095, 5.805], [8.601, 11.237, 8.214], [4.895, 6.478, 11.821], [2.916, 9.513, 0.205]], "Se": [[10.438, 6.509, 3.995], [4.217, 1.537, 6.627], [11.424, 12.137, 6.118], [3.308, 4.444, 11.279], [5.632, 9.327, 13.91], [0.288, 10.443, 7.024], [3.185, 7.629, 2.017], [10.79, 2.79, 1.802], [9.91, 10.155, 13.02], [0.335, 0.383, 6.07], [4.662, 10.06, 4.702], [4.344, 0.918, 0.083], [3.619, 8.599, 8.454], [6.961, 7.419, 2.997], [5.902, 11.648, 7.851], [5.58, 12.877, 11.422], [5.664, 5.422, 14.111], [11.187, 9.953, 2.388], [8.094, 9.093, 9.723], [1.503, 2.649, 8.799], [7.016, 2.066, 11.118], [10.57, 0.735, 12.576], [14.094, 7.44, 8.965], [11.322, 1.631, 5.168], [1.792, 7.651, 5.18], [10.815, 6.679, 0.245], [13.813, 5.533, 13.01], [2.186, 4.269, 1.147], [3.715, 11.936, 2.114], [8.189, 2.416, 7.606], [13.73, 1.614, 2.445], [2.599, 13.185, 8.932], [6.949, 5.476, 9.896], [1.262, 3.989, 4.99], [0.709, 10.925, 3.214], [8.191, 13.73, 6.022], [13.938, 9.429, 13.693], [7.56, 2.118, 0.807], [8.514, 9.989, 4.866], [11.118, 7.084, 10.621], [12.999, 14.027, 9.963], [2.552, 8.059, 12.051], [3.664, 5.406, 7.437], [8.904, 12.995, 10.101], [11.694, 10.793, 9.736], [13.985, 7.339, 2.284], [0.793, 1.868, 12.691], [12.315, 3.505, 10.416], [11.053, 4.819, 7.264], [10.094, 13.189, 2.698], [2.434, 12.16, 12.774], [6.579, 13.786, 3.174], [7.425, 6.17, 6.401], [9.514, 4.313, 12.645], [3.204, 1.102, 3.392], [12.92, 12.817, 0.366], [10.905, 8.539, 6.897], [5.13, 4.227, 4.066]]}}, "run_times": ["melt and quench on a learned NEP in LAMMPS, and an anneal on PET-MAD-S 1.6, 6 runs (96 to 101 atoms): 908 to 1,240 s each on 4 vCPUs (AMD EPYC).", "r²SCAN+rVV10 relaxation in VASP, 6 runs (96 to 101 atoms): 387 to 2,186 s each on 16 vCPUs (AMD EPYC, Intel Xeon).", "r²SCAN response to a field in VASP, 4 runs (96 to 101 atoms): 1,468 to 3,303 s each on 16 vCPUs (AMD EPYC, Intel Xeon).", "r²SCAN+rVV10 force constants in VASP, 4 runs (96 to 101 atoms): 445 to 732 s each on 16 vCPUs (AMD EPYC, Intel Xeon).", "r²SCAN+rVV10 elastic constants in VASP, 6 runs (96 to 101 atoms): 848 to 1,422 s each on 16 vCPUs (AMD EPYC).", "HSE06 levels in VASP, 4 runs (96 to 101 atoms): 165 to 218 s each on 16 vCPUs (AMD EPYC).", "r²SCAN optical spectrum in VASP, 4 runs (96 to 101 atoms): 406 to 507 s each on 16 vCPUs (AMD EPYC)."]}